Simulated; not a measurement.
{"step": "NH2N* → NHN* + H*", "face": "ε-TaN(10-11)", "about": "Part of a network of reactions for the thermal atomic layer deposition of TaN on itself. The slab was cut from the crystal at rev-vdW-DF2's lattice (a = 5.210, c = 2.913 Å), and is 9.2 Å thick, with its lowest 58% of atoms held and N outermost. In rev-vdW-DF2 it had the lowest surface energy of 12 endings with the film's own formula, of 4 low-index faces that aren't polar, each in its smallest cell. In rev-vdW-DF2's tests of this slab with Cl, CO and an adatom, a finer k-mesh than the energies' moved an energy of adsorption by up to 0.02 eV (0.7%), a wider cell (where the site was the same) by 0.006 eV (0.3%), and more held layers by 0.03 eV (1.1%), where the percentages are of those energies' mean size. Vibrations are taken on a rigid slab, so by the reduced mass the stretch of a bond to one of its N, other than H's, can be a quarter or more too low. The film is taken to be this form of the crystal, though it may grow in another, or be amorphous.", "method": "Plane-wave PAW DFT in our DFT code. rev-vdW-DF2 made the structures and vibrations, from starts that learned potentials proposed, and r²SCAN+rVV10, optB88-vdW and RPBE are single points on those structures. optB88-vdW is close kin to rev-vdW-DF2, so their agreement shows little, and RPBE has no dispersion, so it binds large fragments too weakly. A star marks what is adsorbed. Each fragment is alone in its cell on a clean face, where a film that grows is crowded and rough. Energies are electronic, with no zero-point energy unless they say so. The slab is Ta48N48, with its lowest 56 atoms held, in a cell of 1.12 nm² by 25 Å, with a dipole correction. Its k-mesh is 2×2 shifted for structures and 3×3 shifted for energies, which are extrapolated from a Gaussian smearing of 0.2 eV. Each energy had a search for lower electronic states. rev-vdW-DF2's also tested for a magnet, and the other methods have spin only where it found one. Wavenumbers are with the slab held still, so by the reduced mass the stretch of a bond to one of its atoms is too low, by up to about half where that atom is much the lighter. Reactants and products are each at their lowest found, and apart, from runs that aren't among those timed here. Atoms count as bonded within 1.22 times the sum of their covalent radii plus 0.1 Å, and hollows of different stacking aren't told apart.", "search": "The learned potential PET-MAD began 18 scans and 40 guesses with the bonds half made, and refined the lowest, which it also tried at 24 other places. Another learned potential climbed from 32 copies of the lowest tops. DFT tried 3 of the lowest paths, and a lower one may exist. Moves between sites and conformers are taken to be faster than the step. One calculator jumped between all these structures, which is the likely cause of any warning on its trajectory's energy.", "known_errors": ["Against 15 barriers of small molecules on Ru, Rh, Ir and NiAl, derived from measurements (three are those of functionals that match molecular beams, one of them RPBE), the mean absolute error was 0.41 eV (46% of the mean size) in rev-vdW-DF2, 0.50 (55%) in r²SCAN+rVV10, 0.35 (39%) in optB88-vdW and 0.16 (18%) in RPBE. On average rev-vdW-DF2 put the 7 from the gas 0.56 eV (77%) too low, the 5 splittings on the surface 0.29 eV (31%) too low and the 3 recombinations 0.28 eV (22%) too high. In rev-vdW-DF2, 29 differences between them of over 0.2 eV (0.87 on average) were 58% off, and 86% had the right sign. So rev-vdW-DF2 missed our pass mark (0.2 eV and 25%, with differences under 50% off and 85% right in sign). RPBE met it. Trends between faces are barely tested. No measured case had a halogen, a precursor or a large ligand, or was on Mo or a silicide.", "A random 162 steps were searched again on PET-MAD alone, about three times as hard and from another seed. In rev-vdW-DF2 its top was over 0.1 eV lower (about 14% of a typical barrier) in 24, and that much higher in 11. Only 10 of the lower ones were converged saddles that lead to the products, and those were at most 0.5 eV lower.", "As a test of the program alone, VASP made r²SCAN+rVV10 single points on the same structures for 1099 steps of smaller fragments without spin. Its barriers differed from our DFT code's by a mean 0.004 eV (0.6% of their mean size), and by at most 0.03."], "outcome": "The top is a saddle that was converged on DFT's forces, with a negative curvature along its mode. DFT relaxations from its two sides gave the structures before and after it. Those could stop at 0.05 eV/Å, so either may be a shelf and no true minimum.", "top_above_the_reactants_eV": {"rev-vdW-DF2": 0.91, "r²SCAN+rVV10": 0.98, "optB88-vdW": 0.98, "RPBE": 1.05, "range": "0.14 eV, 14% of their mean size (0.07 eV without RPBE)"}, "reaction_energy_eV": {"rev-vdW-DF2": -1.22, "r²SCAN+rVV10": -1.33, "optB88-vdW": -1.19, "RPBE": -0.9, "range": "0.43 eV, 37% of their mean size (0.14 eV without RPBE)", "signs": "agree"}, "rates": {"about": "By transition-state theory, at kT/h over the highest in free energy of the top and the two sides, with no tunnelling, diffusion or count of equivalent paths. Where two fragments meet, a constant is per site, and is to be multiplied by both coverages. The adsorbate's atoms vibrate harmonically on a rigid slab, with imaginary modes and those under 50 cm⁻¹ raised to that, which understates the entropy of what is loosely bound.", "°C": [200, 300, 400], "forward": {"rev-vdW-DF2_zero_point_change_to_the_top_eV": -0.16, "rev-vdW-DF2_prefactor_over_the_top_at_300_°C_per_s": "3.0e+12", "log10_rate_constant_per_s": {"rev-vdW-DF2": [4.5, 5.9, 6.9], "r²SCAN+rVV10": [3.8, 5.3, 6.4], "optB88-vdW": [3.8, 5.3, 6.4], "RPBE": [3.0, 4.7, 5.9], "range": [1.5, 1.2, 1.0], "range_without_RPBE": [0.7, 0.6, 0.5]}}, "backward": {"rev-vdW-DF2_zero_point_change_to_the_top_eV": -0.03, "rev-vdW-DF2_prefactor_over_the_top_at_300_°C_per_s": "1.0e+13", "log10_rate_constant_per_s": {"rev-vdW-DF2": [-9.4, -5.4, -2.7], "r²SCAN+rVV10": [-11.3, -7.0, -4.0], "optB88-vdW": [-9.7, -5.7, -2.9], "RPBE": [-7.5, -3.9, -1.3], "range": [3.8, 3.1, 2.7], "range_without_RPBE": [1.9, 1.6, 1.3]}}}, "in_rev-vdW-DF2": {"apart": {"NH2N*": "N to 2 Ta; N to 1 Ta", "H*": "H to 2 Ta", "NHN*": "N to 3 Ta; N to 2 Ta"}, "along_the_path": {"before": {"eV_against_the_top_on_the_structures_mesh": -0.43, "parting_N2–H4_Å": 1.04, "bonded": "N to 2 Ta (×2)"}, "top": {"eV_against_the_top_on_the_structures_mesh": 0.0, "parting_N2–H4_Å": 1.32, "bonded": "N to 2 Ta (×2); H to 1 Ta"}, "after": {"eV_against_the_top_on_the_structures_mesh": -1.02, "parting_N2–H4_Å": 2.61, "bonded": "N to 2 Ta (×2); H to 1 N"}}, "at_the_top": {"bonds_to_the_slab_Å": {"N1–Ta(s)": [2.09, 2.2], "N2–Ta(s)": [2.23, 2.28], "H4–Ta(s)": [2.08]}, "own_bonds_Å": {"N1–N2": 1.46, "N2–H3": 1.03, "N2–H4": 1.32}, "bader_charge_e": -0.97, "bader_charges_e": {"N1": -0.86, "N2": -0.92, "H3": 0.38, "H4": 0.43}, "work_function_eV": {"clean": 4.28, "with_it": 4.25}, "d_band_centre_of_the_bonded_atoms_when_clean_eV": 0.94, "largest_move_of_a_slab_atom_Å": 0.2, "wavenumbers_cm-1": "1430i 268 322 445 448 527 753 854 1170 1295 1520 3283", "structure_Å": "N1 0.00 0.00 0.79; N2 1.42 -0.33 0.71; H3 1.94 0.07 1.52; H4 1.90 -1.56 0.69; Ta(s) -1.26 -1.00 -0.71; Ta(s) 0.80 1.46 -0.47; Ta(s) 2.17 -1.06 -1.32"}}, "run_times": ["a search for a fragment's poses with the learned potential PET-MAD (100 atoms): 195 s on 16 vCPUs (AMD EPYC).", "a search for a step's saddles with the learned potential PET-MAD (100 atoms): 551 s on 16 vCPUs (AMD EPYC).", "rev-vdW-DF2 search for a saddle and its ends in our DFT code, with the learned potential PET-MAD choosing the steps, 2 runs (100 atoms): 668 to 1,194 s each on 16 vCPUs (AMD EPYC, Intel Xeon).", "rev-vdW-DF2 relaxation of a slab in our DFT code (96 atoms): 72 s on 16 vCPUs (AMD EPYC).", "rev-vdW-DF2 single point on a slab in our DFT code, with a search for lower electronic states, 3 runs (96 to 100 atoms): 51 to 1,028 s each on 16 vCPUs (Intel Xeon).", "r²SCAN+rVV10 single point on a slab in our DFT code, with a search for lower electronic states, 2 runs (96 to 100 atoms): 514 to 698 s each on 16 vCPUs (Intel Xeon).", "optB88-vdW single point on a slab in our DFT code, with a search for lower electronic states, 2 runs (96 to 100 atoms): 78 to 193 s each on 16 vCPUs (AMD EPYC, Intel Xeon).", "RPBE single point on a slab in our DFT code, with a search for lower electronic states, 2 runs (96 to 100 atoms): 153 to 328 s each on 16 vCPUs (Intel Xeon).", "searches for saddles and their ends with a learned potential, and not DFT (100 atoms): 10 s on one shared H100.", "rev-vdW-DF2 force constants of an adsorbate by finite differences in our DFT code (100 atoms): 711 s on 16 vCPUs (Intel Xeon)."]}